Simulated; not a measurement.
{"step": "AlHCl* → AlCl* + H*", "face": "NiAl(100)", "about": "Part of a network of reactions for the thermal atomic layer deposition of NiAl on itself. The slab was cut from the crystal at rev-vdW-DF2's lattice (a = 2.881 Å), and is 8.6 Å thick, with its lowest 57% of atoms held and Al outermost. In rev-vdW-DF2 its surface energy is 26% above that of the lowest face that was tried, (110), at chemical potentials midway between those of the film's equilibria with its two neighbouring solids. In rev-vdW-DF2's tests of this slab with Cl, CO and an adatom, a finer k-mesh than the energies' moved an energy of adsorption by up to 0.02 eV (1.4%), a wider cell (where the site was the same) by 0.007 eV (0.4%), and more held layers by 0.03 eV (1.9%), where the percentages are of those energies' mean size.", "method": "Plane-wave PAW DFT in our DFT code. rev-vdW-DF2 made the structures and vibrations, from starts that learned potentials proposed, and r²SCAN+rVV10, optB88-vdW and RPBE are single points on those structures. optB88-vdW is close kin to rev-vdW-DF2, so their agreement shows little, and RPBE has no dispersion, so it binds large fragments too weakly. A star marks what is adsorbed. Each fragment is alone in its cell on a clean face, where a film that grows is crowded and rough. Energies are electronic, with no zero-point energy unless they say so. The slab is Al48Ni36, with its lowest 48 atoms held, in a cell of 1.00 nm² by 25 Å, with a dipole correction. Its k-mesh is 2×2 shifted for structures and 3×3 shifted for energies, which are extrapolated from a Gaussian smearing of 0.2 eV. Each energy had a search for lower electronic states. rev-vdW-DF2's also tested for a magnet, and the other methods have spin only where it found one. Wavenumbers are with the slab held still, so by the reduced mass the stretch of a bond to one of its atoms is too low, by up to about half where that atom is much the lighter. Reactants and products are each at their lowest found, and apart, from runs that aren't among those timed here. Atoms count as bonded within 1.22 times the sum of their covalent radii plus 0.1 Å, and hollows of different stacking aren't told apart.", "search": "The learned potential PET-MAD began 18 scans and 40 guesses with the bonds half made, and refined the lowest, which it also tried at 24 other places. Another learned potential climbed from 32 copies of the lowest tops. DFT tried 3 of the lowest paths, and a lower one may exist. Moves between sites and conformers are taken to be faster than the step. One calculator jumped between all these structures, which is the likely cause of any warning on its trajectory's energy.", "known_errors": ["Against 15 barriers of small molecules on Ru, Rh, Ir and NiAl, derived from measurements (three are those of functionals that match molecular beams, one of them RPBE), the mean absolute error was 0.41 eV (46% of the mean size) in rev-vdW-DF2, 0.50 (55%) in r²SCAN+rVV10, 0.35 (39%) in optB88-vdW and 0.16 (18%) in RPBE. On average rev-vdW-DF2 put the 7 from the gas 0.56 eV (77%) too low, the 5 splittings on the surface 0.29 eV (31%) too low and the 3 recombinations 0.28 eV (22%) too high. In rev-vdW-DF2, 29 differences between them of over 0.2 eV (0.87 on average) were 58% off, and 86% had the right sign. So rev-vdW-DF2 missed our pass mark (0.2 eV and 25%, with differences under 50% off and 85% right in sign). RPBE met it. Trends between faces are barely tested. No measured case had a halogen, a precursor or a large ligand, or was on Mo or a silicide.", "In all 26 whole reactions that were checked against tabulated enthalpies (of metal halides, carbonyls and RuO₄), all four methods put the way from the gaseous precursor to the film too far uphill, by a mean 1.6 to 1.9 eV a molecule (47% to 57% of the mean size). Their spread doesn't show this error, and how it's shared among the steps is unknown.", "A random 162 steps were searched again on PET-MAD alone, about three times as hard and from another seed. In rev-vdW-DF2 its top was over 0.1 eV lower (about 14% of a typical barrier) in 24, and that much higher in 11. Only 10 of the lower ones were converged saddles that lead to the products, and those were at most 0.5 eV lower.", "As a test of the program alone, VASP made r²SCAN+rVV10 single points on the same structures for 1099 steps of smaller fragments without spin. Its barriers differed from our DFT code's by a mean 0.004 eV (0.6% of their mean size), and by at most 0.03."], "outcome": "The top is a saddle that was converged on DFT's forces, with a negative curvature along its mode. DFT relaxations from its two sides gave the structures before and after it. Those could stop at 0.05 eV/Å, so either may be a shelf and no true minimum.", "top_above_the_reactants_eV": {"rev-vdW-DF2": 0.37, "r²SCAN+rVV10": 0.46, "optB88-vdW": 0.36, "RPBE": 0.34, "range": "0.12 eV, 31% of their mean size (0.10 eV without RPBE)"}, "reaction_energy_eV": {"rev-vdW-DF2": -0.3, "r²SCAN+rVV10": -0.26, "optB88-vdW": -0.34, "RPBE": -0.36, "range": "0.10 eV, 32% of their mean size (0.08 eV without RPBE)", "signs": "agree"}, "rates": {"about": "By transition-state theory, at kT/h over the highest in free energy of the top and the two sides, with no tunnelling, diffusion or count of equivalent paths. Where two fragments meet, a constant is per site, and is to be multiplied by both coverages. The adsorbate's atoms vibrate harmonically on a rigid slab, with imaginary modes and those under 50 cm⁻¹ raised to that, which understates the entropy of what is loosely bound.", "°C": [200, 300, 400], "forward": {"rev-vdW-DF2_zero_point_change_to_the_top_eV": -0.06, "rev-vdW-DF2_prefactor_over_the_top_at_300_°C_per_s": "9.6e+12", "log10_rate_constant_per_s": {"rev-vdW-DF2": [9.6, 10.3, 10.7], "r²SCAN+rVV10": [8.7, 9.5, 10.0], "optB88-vdW": [9.7, 10.3, 10.7], "RPBE": [9.9, 10.5, 10.9], "range": [1.2, 1.0, 0.9], "range_without_RPBE": [1.0, 0.8, 0.7]}}, "backward": {"rev-vdW-DF2_zero_point_change_to_the_top_eV": -0.04, "rev-vdW-DF2_prefactor_over_the_top_at_300_°C_per_s": "9.8e+12", "log10_rate_constant_per_s": {"rev-vdW-DF2": [6.3, 7.5, 8.4], "r²SCAN+rVV10": [5.8, 7.1, 8.0], "optB88-vdW": [5.9, 7.2, 8.1], "RPBE": [5.9, 7.1, 8.0], "range": [0.5, 0.4, 0.4], "range_without_RPBE": [0.5, 0.4, 0.4]}}}, "in_rev-vdW-DF2": {"apart": {"AlHCl*": "Al to 4 Al; H to 1 Al", "AlCl*": "Al to 4 Al", "H*": "H to 1 Al"}, "along_the_path": {"before": {"eV_against_the_top_on_the_structures_mesh": -0.39, "parting_Al1–H3_Å": 1.79, "bonded": "Al to 4 Al; H to 1 Al"}, "top": {"eV_against_the_top_on_the_structures_mesh": 0.0, "parting_Al1–H3_Å": 2.75, "bonded": "Al to 4 Al; H to 1 Al"}, "after": {"eV_against_the_top_on_the_structures_mesh": -0.57, "parting_Al1–H3_Å": 4.5, "bonded": "Al to 4 Al; H to 1 Al"}}, "at_the_top": {"bonds_to_the_slab_Å": {"Al1–Al(s)": [2.66, 2.67, 2.69, 2.79], "H3–Al(s)": [1.66]}, "own_bonds_Å": {"Al1–Cl2": 2.13}, "bader_charge_e": -0.8, "bader_charges_e": {"Al1": 0.72, "Cl2": -0.82, "H3": -0.7}, "work_function_eV": {"clean": 4.22, "with_it": 5.07}, "largest_move_of_a_slab_atom_Å": 0.2, "wavenumbers_cm-1": "505i 46 49 153 159 165 475 513 1533", "structure_Å": "Al1 0.00 0.00 1.89; Cl2 0.05 -0.18 4.01; H3 0.02 -2.72 1.50; Al(s) -0.32 1.90 0.05; Al(s) 1.99 0.30 0.11; Al(s) -1.89 -0.45 0.07; Al(s) 0.45 -2.04 0.05"}}, "run_times": ["a search for a fragment's poses with the learned potential PET-MAD (87 atoms): 133 s on 16 vCPUs (AMD EPYC).", "a search for a step's saddles with the learned potential PET-MAD (87 atoms): 671 s on 16 vCPUs (Intel Xeon).", "rev-vdW-DF2 search for a saddle and its ends in our DFT code, with the learned potential PET-MAD choosing the steps (87 atoms): 473 s on 16 vCPUs (AMD EPYC).", "rev-vdW-DF2 relaxation of a slab in our DFT code (84 atoms): 53 s on 16 vCPUs (Intel Xeon).", "rev-vdW-DF2 single point on a slab in our DFT code, with a search for lower electronic states, 3 runs (84 to 87 atoms): 25 to 516 s each on 16 vCPUs (AMD EPYC, Intel Xeon).", "r²SCAN+rVV10 single point on a slab in our DFT code, with a search for lower electronic states, 2 runs (84 to 87 atoms): 208 to 214 s each on 16 vCPUs (Intel Xeon).", "optB88-vdW single point on a slab in our DFT code, with a search for lower electronic states, 2 runs (84 to 87 atoms): 37 to 48 s each on 16 vCPUs (AMD EPYC, Intel Xeon).", "RPBE single point on a slab in our DFT code, with a search for lower electronic states, 2 runs (84 to 87 atoms): 58 to 73 s each on 16 vCPUs (Intel Xeon).", "searches for saddles and their ends with a learned potential, and not DFT (87 atoms): 17 s on one shared H100.", "rev-vdW-DF2 force constants of an adsorbate by finite differences in our DFT code (87 atoms): 202 s on 16 vCPUs (AMD EPYC)."]}